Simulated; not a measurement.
{"formula": "Bi4In9Ga3S24", "space_group": "Pm", "property": "refractive index and optical absorption", "method": {"name": "r²SCAN+rVV10 by independent particles, moved to HSE06's gap, without excitons, local fields, phonons or spin–orbit coupling", "program": "dft", "known_error": "In our tests on 54 crystals with direct gaps over 1.2 eV, it missed the refractive index measured below the gap by 3% on average, while Abbe numbers were about a quarter too high, and absorption near the edge was often only half the measured."}, "notes": ["Local fields would lower the index and the absorption most for light polarised perpendicular to its layers. In our tests on four layered semiconductors, that index less the one within the layers was 0.2 to 0.6 too high, so a large birefringence may be half the real one, and a small one many times too small or of the wrong sign. If p, d or f levels of Bi form a band edge, spin–orbit coupling mixes them, which can brighten a weak or forbidden transition, though not one that parity forbids, and can shrink the spread between polarisations.", "The onsets share the error of HSE06's gap. In our tests on 56 compounds of Tl, Pb or Bi, HSE06 without spin–orbit coupling missed the measured gap by 0.5 eV on average, and was usually too wide.", "Coordinates of k are in the reciprocal axes of the conventional cell.", "The remaining notes are on the crystal's structure and ground state.", "Without spin–orbit coupling, the gap in r²SCAN+rVV10 of a compound of Pb, Bi or Po can be far wider than the real one, as it is in PbTe and Bi₂Te₃.", "With spin–orbit coupling a gap in r²SCAN+rVV10 is usually too narrow, so it needn't be nearer the real one than the gap without."], "caution": "Some of these results are doubtful; see the notes after them.", "structure": {"cell": {"a": 12.345, "b": 3.821, "c": 20.075, "beta": 96.37}, "sites": [["Bi", "1a", 0, 0, 0], ["Bi", "1a", 0.5055, 0, 0.4981], ["Bi", "1b", 0.19, 0.5, 0.4059], ["Bi", "1b", 0.6837, 0.5, 0.9066], ["In", "1a", 0.1959, 0, 0.5736], ["In", "1a", 0.2139, 0, 0.1772], ["In", "1a", 0.2768, 0, 0.7919], ["In", "1a", 0.6892, 0, 0.074], ["In", "1a", 0.7188, 0, 0.6741], ["In", "1b", 0.4852, 0.5, 0.7256], ["In", "1b", 0.5025, 0.5, 0.3315], ["In", "1b", 0.9775, 0.5, 0.2276], ["In", "1b", 0.9936, 0.5, 0.8331], ["Ga", "1a", 0.7731, 0, 0.2853], ["Ga", "1b", 0.4179, 0.5, 0.1193], ["Ga", "1b", 0.9257, 0.5, 0.6195], ["S", "1a", 0.0764, 0, 0.459], ["S", "1a", 0.0806, 0, 0.7744], ["S", "1a", 0.1045, 0, 0.28], ["S", "1a", 0.3338, 0, 0.0719], ["S", "1a", 0.3509, 0, 0.6789], ["S", "1a", 0.3803, 0, 0.381], ["S", "1a", 0.5708, 0, 0.9598], ["S", "1a", 0.5903, 0, 0.2731], ["S", "1a", 0.6117, 0, 0.7779], ["S", "1a", 0.843, 0, 0.5712], ["S", "1a", 0.8417, 0, 0.1814], ["S", "1a", 0.8733, 0, 0.8833], ["S", "1b", 0.0864, 0.5, 0.1245], ["S", "1b", 0.1087, 0.5, 0.633], ["S", "1b", 0.1142, 0.5, 0.9469], ["S", "1b", 0.3159, 0.5, 0.522], ["S", "1b", 0.3494, 0.5, 0.2231], ["S", "1b", 0.3825, 0.5, 0.8399], ["S", "1b", 0.5923, 0.5, 0.6216], ["S", "1b", 0.6007, 0.5, 0.1318], ["S", "1b", 0.6205, 0.5, 0.4459], ["S", "1b", 0.8105, 0.5, 0.0232], ["S", "1b", 0.8514, 0.5, 0.7216], ["S", "1b", 0.8573, 0.5, 0.3325]], "relaxed_in": "r²SCAN+rVV10", "starting_structure": "a calculated one from the Materials Project"}, "values": {"refractive_index_at_long_wavelengths": 2.7, "electronic_permittivity": 7.31, "refractive_index_at_589_nm": 2.93, "refractive_index_at_589_nm_by_polarisation": {"perpendicular to the bc plane": 2.89, "along c": 2.92, "along b": 2.99}, "birefringence_at_long_wavelengths": 0.079, "birefringence_at_589_nm": 0.096, "abbe_number": null, "onset_of_direct_absorption_at_1_per_μm_eV": 2.97, "onset_above_band_gap_eV": 0.29, "onset_of_direct_absorption_at_10_per_μm_eV": 3.23, "direct_absorption_at_589_nm_per_μm": 0, "efficiency_of_an_ideal_solar_cell_0.5_μm_thick_by_direct_absorption_percent": 5.4}, "ground_state": {"method": "r²SCAN+rVV10", "program": "dft", "energy_above_hull_meV_per_atom": 2, "magnetic_order": "none"}, "notes_on_the_results": {"notes": ["Every transition is moved up by 0.50 eV, which makes the least direct gap 2.72 eV, as in HSE06. The band gap in HSE06 is 2.68 eV, and without phonons nothing is absorbed between the two. The calculated cell is nearly 2 copies of a smaller one, whose bands it folds together, so the least direct gap here may be an indirect gap of that smaller cell.", "The transition across r²SCAN+rVV10's least direct gap, at a point near k = (0.02, 0, −0.25) in this cell's folded zone, is weak: its Kane energy 2|p|²/m is 0.12 eV, as a mean over polarisations. The first transition at that point whose mean Kane energy is 1 eV or more lies 0.36 eV higher.", "Some polarisation reaches 1 per μm at 2.84 eV, and at 3.00 eV all of them do, a spread of 0.16 eV. The first polarisation lies perpendicular to the ab plane and the last along b, 90° apart.", "Up to 10 eV, the mean ε₂, smoothed by 0.1 eV, has a peak of 12 at 4.7 eV.", "The mean index rises by 0.2191 from 656 to 486 nm, for an Abbe number of 8.8, which doesn't count, since the crystal absorbs at or near those wavelengths.", "Sunlight (AM1.5G) offers 4.2 mA/cm² above the band gap of 2.68 eV, of which a film 500 nm thick on a mirror, with no reflection at its front, absorbs 2.5. With only the radiative loss of a perfect absorber with that gap, a film's efficiency would be 5.4%.", "Spin–orbit coupling, which is left out, narrows the band gap by 0.37 eV, and may move the onsets by as much. A solar cell's efficiency could be far from this one.", "The remaining notes are on the crystal's structure and ground state.", "The ground state's band edges weren't searched for again with spin–orbit coupling, so its gap with that may be too wide."]}, "run_times": {"this_property": ["HSE06 single point with band energies (40 atoms, 6 k-points, bands at 9 k-points): 74 s on 32 vCPUs (AMD EPYC).", "r²SCAN+rVV10 single point with independent-particle optics (40 atoms, 20 k-points, 10-point k-mesh for the optics, 353 bands, k·p interpolation between the k-points): 77 s on 16 vCPUs (AMD EPYC).", "r²SCAN+rVV10 single point with independent-particle optics (40 atoms, 20 k-points, 1 k-point for the optics, 67 empty bands): 75 s on 16 vCPUs (AMD EPYC).", "Together these used 80 vCPU-minutes."]}}